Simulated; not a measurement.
{"material": "Al0.75Sc0.25N with Zn on 2.08% of the cation sites and Hf on 2.08% of the cation sites, stress-free", "wanted": "its permittivity, stiffness and piezoelectric constants", "series": ["Al0.75Sc0.25N with 1 X on cation sites and 1 Hf on cation sites, in a cell of 48 formula units, stress-free: the element X changes", "Al0.75Sc0.25N with 1 Zn on cation sites and 1 X on cation sites, in a cell of 48 formula units, stress-free: the element X changes", "Al0.75Sc0.25N with n Zn on cation sites and n Hf on cation sites, in a cell of 48 formula units, stress-free: the number n changes"], "method": "Plane-wave PAW DFT in our DFT code, at 0 K, in a neutral periodic cell of 48 formula units, Al34Sc12HfZnN48, with a smooth cutoff centred at 570 eV (510 in HSE06). Structures were searched with the learned potential PET-MAD, and relaxed on the forces of r²SCAN+rVV10. The cations are in one fixed quasi-random arrangement. The cell's a and c are relaxed, and it keeps its hexagonal shape. Values in r²SCAN, PBEsol, LDA and HSE06 are each relaxed again in that functional, on its own lattice. Gaps are between the last filled and the first empty level on four k-points that include Γ, after a search for lower electronic states. Optical permittivities and Born charges are by perturbation theory, on k-points that our DFT code refines. The ions' harmonic response, the stiffness and the Berry phases are by finite differences on the k-point (¼, ¼, ¼), and in HSE06 on those four points.", "definitions": "Permittivities are relative and at fixed strain, stiffnesses are at fixed field, and piezoelectric constants are the proper ones. All are those of one domain, with no part from moving walls, hopping defects or a change of phase. Axis 3 is c, from a cation to the anion that it bonds along c, and the tensors are averaged about it. d33f = e33/C33 and e31f = e31 − e33·C13/C33 are a clamped film's, kt² = e33²/(e33² + ε₀·ε33·C33), and the sound speed is the longitudinal one at open circuit. The effective polar frequency is that at which one vibration with all the Born charges' strength would give the ions' part of the permittivity. The shifts are means along axis 3, for a field or a strain along it, and linearity is tested only there. Coordinations are Hoppe's effective ones.", "known_errors": ["Mean errors of r²SCAN+rVV10 against measurements at room temperature, with marks that were set beforehand: undoped wurtzites' stiffness, 5% on 15 values (mark 10%); undoped wurtzites' piezoelectric constants, 17% on 6 values (mark 20%); undoped wurtzites' static permittivity, 8% on 5 values (mark 15%); AlScN's stiffness, 5% on 14 values (mark 10%) and 8% on 6 changes with doping (mark 50%); AlScN's piezoelectric constants e, 10% on 11 values (mark 20%) and 22% on 2 changes with doping (mark 50%); AlScN's piezoelectric constants d, 13% on 7 values (mark 30%); d33 in wurtzite alloys other than AlScN, 57% on 4 values (mark 30%), which misses; their gain in d33, 37% on 6 changes with doping (mark 50%); AlN alloys' coupling, 36% on 7 values (mark 30%) and 65% on 2 changes with doping (mark 50%), which misses; AlN alloys' sound speed, 6% on 5 values (mark 7%) and 20% on 3 changes with doping (mark 50%); AlN alloys' static permittivity, 19% on 8 values (mark 20%); wurtzites' optical permittivity, 12% on 11 values (mark 10%) and 37% on 5 changes with doping (mark 50%), which misses.", "For AlN and its alloys alone, the sizes were off by these amounts: static permittivity −35 to +15% (9 values); constants e −13 to +24% (14 values); constants d −22 to +28% (9 values); coupling −4 to +94% (7 values); stiffness −16 to +14% (19 values); optical permittivity −6 to −3% (3 values).", "Most alloys' measured values are films' or resonators', and laboratories differ by up to about half, so that error may not all be the method's. Strained films, GaN's piezoelectric constants and hosts other than AlN, GaN and ZnO weren't checked against measurements.", "Against denser k-meshes, in three alloys, the semilocal permittivities, stiffnesses and e33 moved by 0.2% at most, and the shears' e by under 2%.", "In 8 polar cells VASP, along our DFT code's patterns of shifts, differed on average by 12.6% in the ions' part of ε33, 1.2% in e33 and 0.3% in C33.", "In 12 nitride alloys, the standard deviation between two or three quasi-random arrangements was 0 to 8% in e33, 1 to 12% in d33f and 0 to 5% in ε33."], "phases": {"wurtzite": {"static_permittivity_33": {"r²SCAN+rVV10": 12.24, "r²SCAN": 12.26, "PBEsol": 13.1, "LDA": 12.87, "HSE06": 12.13}, "static_permittivity_11": {"r²SCAN+rVV10": 9.24, "r²SCAN": 9.28, "PBEsol": 9.79, "LDA": 9.6, "HSE06": 9.08}, "optical_permittivity_33": {"r²SCAN+rVV10": 5.11, "r²SCAN": 5.08, "PBEsol": 5.59, "LDA": 5.53, "HSE06": 4.88}, "optical_permittivity_11": {"r²SCAN+rVV10": 4.89, "r²SCAN": 4.87, "PBEsol": 5.31, "LDA": 5.26, "HSE06": 4.68}, "e33_C_per_m2": {"r²SCAN+rVV10": 2.23, "r²SCAN": 2.15, "PBEsol": 2.35, "LDA": 2.48, "HSE06": 2.25}, "e31_C_per_m2": {"r²SCAN+rVV10": -0.7, "r²SCAN": -0.67, "PBEsol": -0.73, "LDA": -0.76, "HSE06": -0.69}, "e15_C_per_m2": {"r²SCAN+rVV10": -0.28, "r²SCAN": -0.27, "PBEsol": -0.29, "LDA": -0.31, "HSE06": -0.27}, "d33_pm_per_V": {"r²SCAN+rVV10": 15.0, "r²SCAN": 14.1, "PBEsol": 18.7, "LDA": 19.7, "HSE06": 15.3}, "d31_pm_per_V": {"r²SCAN+rVV10": -5.6, "r²SCAN": -5.3, "PBEsol": -7.0, "LDA": -7.3, "HSE06": -5.7}, "d15_pm_per_V": {"r²SCAN+rVV10": -2.8, "r²SCAN": -2.6, "PBEsol": -3.1, "LDA": -3.1, "HSE06": -2.6}, "d33f_pm_per_V": {"r²SCAN+rVV10": 9.07, "r²SCAN": 8.68, "PBEsol": 10.62, "LDA": 10.9, "HSE06": 9.23}, "e31f_C_per_m2": {"r²SCAN+rVV10": -1.88, "r²SCAN": -1.78, "PBEsol": -2.09, "LDA": -2.26, "HSE06": -1.89}, "thickness_coupling_kt2_percent": {"r²SCAN+rVV10": 15.7, "r²SCAN": 14.7, "PBEsol": 17.7, "LDA": 19.1, "HSE06": 16.2}, "C33_GPa": {"r²SCAN+rVV10": 246, "r²SCAN": 248, "PBEsol": 221, "LDA": 227, "HSE06": 243}, "C11_GPa": {"r²SCAN+rVV10": 324, "r²SCAN": 323, "PBEsol": 305, "LDA": 319, "HSE06": 325}, "C12_GPa": {"r²SCAN+rVV10": 148, "r²SCAN": 144, "PBEsol": 145, "LDA": 154, "HSE06": 147}, "C13_GPa": {"r²SCAN+rVV10": 130, "r²SCAN": 127, "PBEsol": 129, "LDA": 137, "HSE06": 130}, "C44_GPa": {"r²SCAN+rVV10": 102, "r²SCAN": 102, "PBEsol": 95, "LDA": 99, "HSE06": 104}, "sound_speed_along_c_km_per_s": {"r²SCAN+rVV10": 8.98, "r²SCAN": 8.98, "PBEsol": 8.63, "LDA": 8.71, "HSE06": 8.96}, "gap_eV": {"r²SCAN+rVV10": 3.65, "r²SCAN": 3.67, "PBEsol": 3.21, "LDA": 3.16, "HSE06": 4.61}, "lattice_constants_A": {"r²SCAN+rVV10": [3.231, 5.015], "r²SCAN": [3.235, 5.028], "PBEsol": [3.237, 5.006], "LDA": [3.213, 4.957], "HSE06": [3.234, 5.013]}, "what_explains_them_in_r²SCAN+rVV10": {"c_over_a": 1.552, "mean_u": 0.391, "least_and_most_buckling_of_a_column_A": [0.34, 0.63], "volume_per_cation_site_A3": 22.68, "density_g_per_cm3": 3.62, "by_element": {"Al": {"coordination": 4.0, "bond_A": 1.901, "bader_charge_e": 2.49, "born_charge_11_33_e": [2.61, 2.73], "shift_against_N_pm_per_MV_per_cm": 0.25, "shift_against_N_pm_per_percent_of_strain": 0.99}, "Sc": {"coordination": 4.0, "bond_A": 2.076, "bader_charge_e": 1.89, "born_charge_11_33_e": [3.01, 3.26], "shift_against_N_pm_per_MV_per_cm": 0.43, "shift_against_N_pm_per_percent_of_strain": 2.23}, "Zn": {"coordination": 4.0, "bond_A": 2.036, "bader_charge_e": 1.08, "born_charge_11_33_e": [1.81, 1.9], "shift_against_N_pm_per_MV_per_cm": 0.3, "shift_against_N_pm_per_percent_of_strain": 1.16}, "Hf": {"coordination": 4.0, "bond_A": 2.053, "bader_charge_e": 2.35, "born_charge_11_33_e": [3.71, 4.25], "shift_against_N_pm_per_MV_per_cm": 0.46, "shift_against_N_pm_per_percent_of_strain": 1.76}, "N": {"coordination": 3.8, "bond_A": 1.934, "bader_charge_e": -2.31, "born_charge_11_33_e": [-2.72, -2.88]}}, "largest_shear_stress_that_the_held_shape_leaves_GPa": 0.4, "effective_polar_frequency_11_33_per_cm": [618, 510], "ions'_part_of_the_permittivity_33": {"linear": 7.14, "between fields of ±1 MV/cm": 7.13}, "with_the_ions_clamped": {"e33_C_per_m2": -0.52, "C33_GPa": 385}, "ions'_part_of_e33_C_per_m2": {"linear": 2.75, "between strains of ±0.5%": 2.75}}}}, "changes": {"from": "AlN with Sc on 25% of the cation sites, stress-free", "the wurtzite phase's static permittivity along c": {"r²SCAN+rVV10": 0.27, "r²SCAN": 0.28, "PBEsol": 0.3, "LDA": 0.29, "HSE06": 0.27, "methods_agree_on_the_sign": "yes"}, "the wurtzite phase's e33, in C/m²": {"r²SCAN+rVV10": -0.02, "r²SCAN": -0.02, "PBEsol": -0.01, "LDA": -0.01, "HSE06": -0.02, "methods_agree_on_the_sign": "too close to tell"}, "the wurtzite phase's d33 with its plane clamped, in pm/V": {"r²SCAN+rVV10": 0.01, "r²SCAN": 0.02, "PBEsol": 0.07, "LDA": 0.06, "HSE06": 0.03, "methods_agree_on_the_sign": "too close to tell"}, "the wurtzite phase's thickness coupling kt², in %": {"r²SCAN+rVV10": -0.4, "r²SCAN": -0.3, "PBEsol": -0.3, "LDA": -0.4, "HSE06": -0.4, "methods_agree_on_the_sign": "yes"}, "the wurtzite phase's C33, in GPa": {"r²SCAN+rVV10": -2, "r²SCAN": -3, "PBEsol": -3, "LDA": -3, "HSE06": -3, "methods_agree_on_the_sign": "yes"}}, "r²SCAN+rVV10_structure_of_the_wurtzite_phase": {"cell_A": [[9.694, 0.0, 0.0], [0.0, 11.194, 0.0], [0.0, 0.0, 10.029]], "fractional_positions": {"Al": "0.9986 0.0032 0.0014; 0.1616 0.2513 0.0026; 0.0002 0.1630 0.2508; 0.1620 0.4104 0.2478; 0.9943 0.0003 0.5019; 0.1531 0.2538 0.5009; 0.9973 0.1625 0.7532; 0.1626 0.4154 0.7546; 0.0010 0.4992 0.0015; 0.1571 0.9203 0.2570; 0.0001 0.5027 0.5016; 0.1560 0.7536 0.5064; 0.9932 0.6698 0.7478; 0.1604 0.9203 0.7483; 0.3306 0.1736 0.2625; 0.5038 0.4100 0.2559; 0.5098 0.2490 0.4991; 0.3325 0.4962 0.0088; 0.5010 0.7485 0.9986; 0.5070 0.9212 0.2574; 0.5097 0.7519 0.5050; 0.5028 0.9138 0.7466; 0.8363 0.2458 0.0042; 0.6689 0.1613 0.2573; 0.6739 0.9965 0.5037; 0.8344 0.2427 0.5003; 0.6727 0.1583 0.7480; 0.6647 0.5032 0.0017; 0.8372 0.7495 0.9995; 0.8374 0.9198 0.2534; 0.6721 0.5050 0.5017; 0.8353 0.7509 0.5032; 0.6733 0.6765 0.7552; 0.8398 0.9154 0.7486", "Sc": "0.1554 0.7513 0.9921; 0.3300 0.0001 0.0070; 0.5032 0.2524 0.0019; 0.3327 0.9958 0.4827; 0.3280 0.1661 0.7343; 0.5003 0.4182 0.7426; 0.3302 0.6734 0.2443; 0.3279 0.4964 0.4836; 0.3326 0.6685 0.7414; 0.6732 0.9934 0.9944; 0.8371 0.4138 0.2507; 0.6709 0.6727 0.2418", "Zn": "0.0005 0.6696 0.2542", "Hf": "0.8373 0.4135 0.7424", "N": "0.9994 0.0035 0.1923; 0.1643 0.2460 0.1943; 0.9974 0.1633 0.4410; 0.1452 0.4105 0.4354; 0.9988 0.0031 0.6910; 0.1434 0.2575 0.6900; 0.9986 0.1684 0.9439; 0.1656 0.4161 0.9453; 0.0114 0.4968 0.1856; 0.1640 0.7670 0.1929; 0.9976 0.6651 0.4585; 0.1463 0.9123 0.4444; 0.0097 0.5065 0.6933; 0.1503 0.7583 0.7003; 0.9821 0.6542 0.9345; 0.1550 0.9283 0.9353; 0.3325 0.0053 0.2272; 0.5020 0.2446 0.2117; 0.3297 0.1855 0.4562; 0.5190 0.4127 0.4481; 0.3329 0.9851 0.6934; 0.5176 0.2416 0.6890; 0.3223 0.1747 0.9425; 0.4999 0.4287 0.9480; 0.3339 0.4832 0.2050; 0.5000 0.7682 0.1853; 0.3325 0.6834 0.4614; 0.5196 0.9107 0.4447; 0.3181 0.4907 0.6882; 0.5162 0.7541 0.6928; 0.3405 0.6583 0.9568; 0.4974 0.9056 0.9339; 0.6692 0.0013 0.2027; 0.8331 0.2356 0.1930; 0.6709 0.1615 0.4469; 0.8344 0.4137 0.4674; 0.6711 0.9956 0.6972; 0.8343 0.2351 0.6891; 0.6804 0.1698 0.9351; 0.8324 0.4132 0.9512; 0.6565 0.4931 0.1884; 0.8392 0.7656 0.1846; 0.6710 0.6667 0.4501; 0.8351 0.9157 0.4454; 0.6738 0.5166 0.6923; 0.8337 0.7538 0.6934; 0.6692 0.6681 0.9484; 0.8509 0.9092 0.9360"}}, "run_times": ["one phase's search with PET-MAD, and its r²SCAN+rVV10 relaxations in our DFT code, 2 runs (96 atoms): 185 to 286 s each on 8 vCPUs (Intel Xeon).", "r²SCAN+rVV10 relaxations and responses to fields and strains, for 1 phase, in our DFT code (96 atoms): 926 s on 16 vCPUs (AMD EPYC).", "the phases relaxed again in r²SCAN, in our DFT code, with steps from PET-MAD (96 atoms): 100 s on 8 vCPUs (Intel Xeon).", "r²SCAN relaxations and responses to fields and strains, for 1 phase, in our DFT code (96 atoms): 550 s on 16 vCPUs (AMD EPYC).", "the phases relaxed again in PBEsol, in our DFT code, with steps from PET-MAD (96 atoms): 39 s on 8 vCPUs (Intel Xeon).", "PBEsol relaxations and responses to fields and strains, for 1 phase, in our DFT code (96 atoms): 602 s on 16 vCPUs (Intel Xeon).", "the phases relaxed again in LDA, in our DFT code, with steps from PET-MAD (96 atoms): 64 s on 8 vCPUs (Intel Xeon).", "LDA relaxations and responses to fields and strains, for 1 phase, in our DFT code (96 atoms): 307 s on 16 vCPUs (AMD EPYC).", "HSE06 relaxations and responses to fields and strains, for 1 phase, in our DFT code (96 atoms): 4,299 s on 16 vCPUs (Intel Xeon)."]}